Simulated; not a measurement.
{"formula": "Ba3Zn2Sn3", "space_group": "Cmcm", "property": "orbital make-up of the electronic states", "method": {"name": "r²SCAN, with Löwdin's projections of the states", "program": "our DFT code", "known_error": "In our tests on 61 crystals, our DFT code and VASP agreed within 0.05 eV on a centre and 1 point on a share nine times in ten, but another choice of orbitals often changes a share by 10 to 60% of itself, and typically moves a centre by 0.1 eV, or by 0.3 for an early metal's d and 0.7 for a metal's p."}, "notes": ["Our DFT code projects the states on free atoms' orbitals, made orthogonal by Löwdin's method, and our own script averages over energy, so counts and shares are approximate.", "A shell's centre is the mean energy of the middle 80% of its filled states, over all its element's atoms, and its marks are the means around their 10% and 90% points. Its count includes its share of the bonds, so a formally empty shell has one too.", "In our tests against measurement (in arXiv:1505.05245 and arXiv:2007.11150), r²SCAN put the d states of Zn and Cd 1.6 to 3.2 eV too high.", "Energies are from the Fermi level, and states are counted down to −17 eV. A shell may have gaps between its marks, so its centre is a mean and needn't be a level. Weight in a distant band can pull a mark far out, and the centre too.", "Densities of states are of both spins, and are converged to about 5%, except beside narrow peaks and in dips. Those at the Fermi level are averaged over about 0.1 eV, so beside a steep edge they take in its tail.", "The rest of the states lies in shells that aren't named, such as most elements' outer s, or in no orbital, as between the atoms. Most metals' empty p shells aren't projected on, so their neighbours' counts and shares take in part of that weight.", "The empty d shell of Ba is projected on for the shares, and not for the counts.", "The d shell of Ba is wide enough to take in part of the neighbours' states, so its weight at the Fermi level can be too high.", "These states are calculated without spin–orbit coupling, which would split Ba 5p and Sn 5p."], "values": {"filled_shells": {"Ba 5p": {"electrons_per_atom": 6.0, "centre_eV": -14.2, "lower_mark_eV": -14.4, "upper_mark_eV": -14.0}, "Zn 3d": {"electrons_per_atom": 10.0, "centre_eV": -7.73, "lower_mark_eV": -8.0, "upper_mark_eV": -7.5}, "Sn 5s": {"electrons_per_atom": 1.7, "centre_eV": -7.34, "lower_mark_eV": -8.9, "upper_mark_eV": -4.1}, "Sn 5p": {"electrons_per_atom": 3.9, "centre_eV": -1.98, "lower_mark_eV": -5.3, "upper_mark_eV": -0.8}}, "states_at_the_fermi_level_per_eV_per_atom": 0.51, "mean_states_per_eV_per_atom_in_ranges_from_the_fermi_level": {"−1.5 to 0 eV": 0.53, "−0.3 to 0 eV": 0.24, "0 to 0.3 eV": 0.71, "0 to 1.5 eV": 0.58}, "shares_at_the_fermi_level_percent": {"Ba 5d": 60, "Sn 5p": 22, "Sn 5s": 1, "the rest": 17}, "states_at_the_fermi_level_per_eV_per_atom_of_its_element": {"Ba 5d": 0.8, "Zn 3d": 0.006, "Sn 5s": 0.017, "Sn 5p": 0.3}}, "structure": {"cell": {"a": 4.737, "b": 12.815, "c": 17.752}, "sites": [["Ba", "4c", 0, 0.0481, 0.25], ["Ba", "8f", 0, 0.3512, 0.0958], ["Zn", "8f", 0, 0.3648, 0.6214], ["Sn", "4c", 0, 0.7608, 0.25], ["Sn", "8f", 0, 0.0811, 0.0558]], "relaxed_in": "r²SCAN", "starting_structure": "a calculated one from the Alexandria database"}, "ground_state": {"method": "r²SCAN", "program": "our DFT code", "energy_above_hull_meV_per_atom": 78, "magnetic_order": "none"}, "notes_on_the_results": {"notes": ["Within 1.5 eV of the Fermi level the density of states, per eV and atom and averaged over about 0.1 eV, is highest (1.07) at the lower end of that range. Within 1.5 eV of the Fermi level it is lowest (0.14) at −0.30 eV."]}, "run_times": {"this_property": ["Our DFT code, r²SCAN single point with density of states, 2 runs (16 atoms, 192 k-points, 900-point k-mesh for the density of states): 97 s to 2.7 min each on 16 vCPUs (Intel Xeon).", "Of these, the runs added for the analysis of the shells (methods run: r²SCAN) used 43 vCPU-minutes.", "Of these, the runs added for the analysis of the Fermi level (methods run: r²SCAN) used 26 vCPU-minutes.", "A calculation may also rest on runs that weren't added for it."]}}